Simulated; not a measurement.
{"formula": "CaMnO3", "space_group": "P6_322", "property": "magnetic ordering temperature, exchange couplings and magnons", "method": {"name": "r²SCAN linear response, with a classical Monte Carlo", "program": "The DFT code and UppASD 6.0.2", "known_error": "On insulators it came within a fifth of the measured ordering temperature for 10 of 16 in our first test, but within a quarter for only 3 of 11 in a second, where it gave 0.5 to 5 times the measured one."}, "notes": ["These values belong to the calculated collinear order, which may well not be the real one, and another order would have others.", "The spins are turned slightly, with all the electrons free to relax, and the energy is mapped on E = −Σ J e·e over pairs of unit vectors, so a positive J favours parallel spins.", "The magnons are from linear spin-wave theory without anisotropy.", "The response is on a k-mesh of 162 points, with 112 empty bands and a smearing of 0.05 eV.", "The response leaves out the U with which the crystal was relaxed.", "The Curie–Weiss temperature is much rougher than an ordering temperature, and can have the wrong sign where couplings compete.", "A coupling's neighbours are the number of such pairs that an atom of its first site has, on average.", "With the same couplings, quantum spins S would have mean-field and Curie–Weiss temperatures (S + 1)/S times as large as these classical ones.", "For Cr, Mn, Fe and Ni, r²SCAN's couplings are about 1.1 to 1.7 times too strong (judging by Alaei et al., arXiv:2504.15764). Classical spins order too low, which partly hides that in the temperature.", "The remaining notes are on the crystal's structure and ground state.", "In our tests on oxides, the gap in r²SCAN with a U missed measured ones by 0.5 eV on average, and was about as often too wide as too narrow.", "r²SCAN+U can choose the wrong magnetic order, or give one to a crystal that really has none."], "caution": "Some of these results are doubtful; see the notes after them.", "values": {"neel_temperature_K": null, "mean_field_temperature_K": 527, "curie_weiss_temperature_K": -498, "model_keeps_the_order": true, "magnon_bandwidth_meV": 99, "fastest_magnon_speed_km_per_s": 37, "slowest_magnon_speed_km_per_s": 3.7, "mean_spins_with_what_they_induce_μB": {"Mn": 2.84}, "chief_couplings": [{"pair": "Mn–Mn", "distance_Å": 2.46, "neighbours": 2, "spins": "opposed", "J_meV": -66.0}, {"pair": "Mn–Mn", "distance_Å": 4.91, "neighbours": 2, "spins": "parallel", "J_meV": 1.9}, {"pair": "Mn–Mn", "distance_Å": 5.98, "neighbours": 12, "spins": "opposed", "J_meV": -0.05}]}, "structure": {"cell": {"a": 5.448, "c": 4.911}, "sites": [["Ca", "2c", "1/3", "2/3", 0.25], ["Mn", "2b", 0, 0, 0.25], ["O", "6g", 0.7329, 0, 0]], "relaxed_in": "r²SCAN+U (U = 1.7 eV on Mn)", "starting_structure": "a calculated one from the Alexandria database"}, "ground_state": {"method": "r²SCAN+U", "program": "dft", "energy_above_hull_meV_per_atom": 25, "magnetic_order": "antiferromagnetic"}, "notes_on_the_results": {"notes": ["In this calculation it is an insulator.", "All of one atom's couplings add up to: Mn +136 meV. In such a sum each counts as positive where it favours this order. The model fades them out between 7 and 14 Å, and each sum is of the faded ones, though the chief couplings are given whole. In the model, parallel spins lie 132 meV per spin above this order, with the structure held.", "In the model this order is stable against every small turn, so no spiral, canting or other order lies lower.", "In a classical Monte Carlo (UppASD) it orders at 16 K, against 527 K in mean field. Its couplings of over a twentieth of the strongest join the spins only into chains. The Monte Carlo's figure then rests on what little holds the order together, and on the shape of the sample that was simulated, so it isn't given as a value. Whether and where the real crystal orders would also depend on quantum fluctuations and on the anisotropy, which is left out.", "The remaining notes are on the crystal's structure and ground state.", "Another structure of this formula, one from the Materials Project in space group Pnma, lies 12 meV per atom below the crystal."]}, "run_times": {"this_property": ["r²SCAN single point (10 atoms, 150 k-points, spin-polarised, light settings): 12 s on 4 vCPUs (AMD EPYC).", "r²SCAN single point with exchange couplings (10 atoms, 162 k-points, spin-polarised): 89 s on 16 vCPUs (AMD EPYC).", "UppASD, classical Heisenberg Monte Carlo temperature scan with the model's ground state and spin waves (2 spins and 172 couplings per cell, supercells of some thousands of spins): 30 s on 16 vCPUs (Intel Xeon).", "Together these used 33 vCPU-minutes."]}}